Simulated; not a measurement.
{"formula": "SrInF5", "space_group": "C2/c", "property": "band gap", "method": {"name": "HSE06, without phonons or spin–orbit coupling, but for the values that name the coupling", "program": "dft"}, "notes": ["Coordinates of k are in the reciprocal axes of the conventional cell."], "structure": {"cell": {"a": 9.679, "b": 6.948, "c": 8.185, "beta": 115.09}, "sites": [["Sr", "4e", 0, 0.4575, 0.25], ["In", "4a", 0, 0, 0], ["F", "4e", 0, 0.0839, 0.25], ["F", "8f", 0.0089, 0.2977, 0.9716], ["F", "8f", 0.2307, 0.0175, 0.6183]], "relaxed_in": "r²SCAN", "starting_structure": "a calculated one from the Alexandria database"}, "values": {"band_gap_eV": 7.34, "gap_type": "indirect", "valence_top_at": "zone-boundary point k = (0.5, 0.5, 0)", "conduction_bottom_at": "Γ", "least_direct_gap_eV": 7.4, "least_direct_gap_at": "Γ", "band_gap_with_spin_orbit_eV": 7.34}, "ground_state": {"method": "r²SCAN", "program": "dft", "energy_above_hull_meV_per_atom": 47, "band_gap_eV": 5.99, "magnetic_order": "none"}, "notes_on_the_results": {"notes": ["Spin–orbit coupling doesn't change the gap in r²SCAN on this structure, and so is taken not to change HSE06's."], "on_the_method": {"known_error": "In our tests on 19 halides to which it gave over 6 eV, HSE06 was 2 eV narrower than the measured gap on average."}}, "run_times": {"this_property": ["HSE06 single point with band energies (14 atoms, 30 k-points, bands at 5 k-points): 22 s on 16 vCPUs (AMD EPYC).", "r²SCAN+SOC single point with band energies (14 atoms, 45 k-points, with a search for the band edges over many further k-points): 14 s on 16 vCPUs (AMD EPYC).", "Together these used 9.6 vCPU-minutes.", "Of these, the runs added for a study of the band edges with spin–orbit coupling (methods run: r²SCAN+SOC) used 3.7 vCPU-minutes.", "A calculation may also rest on runs that weren't added for it."]}}